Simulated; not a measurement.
{"material": "Al0.75Sc0.25N with Hf on 6.25% of the cation sites and compensating vacancies on 2.08% of the cation sites, as a (0001) film at -1% biaxial strain", "wanted": "its permittivity, stiffness and piezoelectric constants", "series": ["Al0.75Sc0.25N with 3 Hf on cation sites and 1 cation vacancy, in a cell of 48 formula units, as a film: the strain changes", "Al0.75Sc0.25N with 3 X on cation sites and 1 cation vacancy, in a cell of 48 formula units, as a film at -1% strain: the element X changes"], "method": "Plane-wave PAW DFT in our DFT code, at 0 K, in a neutral periodic cell of 48 formula units, Al32Sc12Hf3N48, with a smooth cutoff centred at 570 eV (510 in HSE06). Structures were searched with the learned potential PET-MAD, and relaxed on the forces of r²SCAN+rVV10. The cations are in one fixed quasi-random arrangement. Vacancies and guest anions are on the lowest sites that a search of the stress-free phase found. The film is a bulk cell with no surfaces, whose plane is held at this strain from the same composition's stress-free wurtzite phase (positive is tensile). Its height is free. Values in r²SCAN, PBEsol and LDA are each relaxed again in that functional, on its own lattice. Gaps are between the last filled and the first empty level on four k-points that include Γ, after a search for lower electronic states, and HSE06's are on the r²SCAN+rVV10 structures. Optical permittivities and Born charges are by perturbation theory, on k-points that our DFT code refines. The ions' harmonic response, the stiffness and the Berry phases are by finite differences on the k-point (¼, ¼, ¼).", "definitions": "Permittivities are relative and at fixed strain, stiffnesses are at fixed field, and piezoelectric constants are the proper ones. All are those of one domain, with no part from moving walls, hopping defects or a change of phase. Axis 3 is c, from a cation to the anion that it bonds along c, and the tensors are averaged about it. d33f = e33/C33 and e31f = e31 − e33·C13/C33 are a clamped film's, kt² = e33²/(e33² + ε₀·ε33·C33), and the sound speed is the longitudinal one at open circuit. Stiffnesses are the slopes of the stress in the strained state, and C13 is that of σ3. The effective polar frequency is that at which one vibration with all the Born charges' strength would give the ions' part of the permittivity. The shifts are means along axis 3, for a field or a strain along it, and linearity is tested only there. Coordinations are Hoppe's effective ones.", "known_errors": ["Mean errors of r²SCAN+rVV10 against measurements at room temperature, with marks that were set beforehand: undoped wurtzites' stiffness, 5% on 15 values (mark 10%); undoped wurtzites' piezoelectric constants, 17% on 6 values (mark 20%); undoped wurtzites' static permittivity, 8% on 5 values (mark 15%); AlScN's stiffness, 5% on 14 values (mark 10%) and 8% on 6 changes with doping (mark 50%); AlScN's piezoelectric constants e, 10% on 11 values (mark 20%) and 22% on 2 changes with doping (mark 50%); AlScN's piezoelectric constants d, 13% on 7 values (mark 30%); d33 in wurtzite alloys other than AlScN, 57% on 4 values (mark 30%), which misses; their gain in d33, 37% on 6 changes with doping (mark 50%); AlN alloys' coupling, 36% on 7 values (mark 30%) and 65% on 2 changes with doping (mark 50%), which misses; AlN alloys' sound speed, 6% on 5 values (mark 7%) and 20% on 3 changes with doping (mark 50%); AlN alloys' static permittivity, 19% on 8 values (mark 20%); wurtzites' optical permittivity, 12% on 11 values (mark 10%) and 37% on 5 changes with doping (mark 50%), which misses.", "For AlN and its alloys alone, the sizes were off by these amounts: static permittivity −35 to +15% (9 values); constants e −13 to +24% (14 values); constants d −22 to +28% (9 values); coupling −4 to +94% (7 values); stiffness −16 to +14% (19 values); optical permittivity −6 to −3% (3 values).", "Most alloys' measured values are films' or resonators', and laboratories differ by up to about half, so that error may not all be the method's. Strained films, GaN's piezoelectric constants and hosts other than AlN, GaN and ZnO weren't checked against measurements.", "Against denser k-meshes, in three alloys, the semilocal permittivities, stiffnesses and e33 moved by 0.2% at most, and the shears' e by under 2%.", "In 8 polar cells VASP, along our DFT code's patterns of shifts, differed on average by 12.6% in the ions' part of ε33, 1.2% in e33 and 0.3% in C33.", "In 12 nitride alloys, the standard deviation between two or three quasi-random arrangements was 0 to 8% in e33, 1 to 12% in d33f and 0 to 5% in ε33."], "phases": {"wurtzite": {"static_permittivity_33": {"r²SCAN+rVV10": 14.32, "r²SCAN": 14.36, "PBEsol": 15.4, "LDA": 15.1}, "static_permittivity_11": {"r²SCAN+rVV10": 9.35, "r²SCAN": 9.37, "PBEsol": 9.92, "LDA": 9.75}, "optical_permittivity_33": {"r²SCAN+rVV10": 5.26, "r²SCAN": 5.23, "PBEsol": 5.78, "LDA": 5.73}, "optical_permittivity_11": {"r²SCAN+rVV10": 4.98, "r²SCAN": 4.95, "PBEsol": 5.41, "LDA": 5.37}, "e33_C_per_m2": {"r²SCAN+rVV10": 2.52, "r²SCAN": 2.46, "PBEsol": 2.69, "LDA": 2.78}, "e31_C_per_m2": {"r²SCAN+rVV10": -0.71, "r²SCAN": -0.68, "PBEsol": -0.73, "LDA": -0.76}, "e15_C_per_m2": {"r²SCAN+rVV10": -0.28, "r²SCAN": -0.27, "PBEsol": -0.29, "LDA": -0.3}, "d33f_pm_per_V": {"r²SCAN+rVV10": 10.81, "r²SCAN": 10.59, "PBEsol": 12.98, "LDA": 12.76}, "e31f_C_per_m2": {"r²SCAN+rVV10": -2.11, "r²SCAN": -2.02, "PBEsol": -2.38, "LDA": -2.5}, "thickness_coupling_kt2_percent": {"r²SCAN+rVV10": 17.7, "r²SCAN": 17.0, "PBEsol": 20.4, "LDA": 21.0}, "C33_GPa": {"r²SCAN+rVV10": 233, "r²SCAN": 232, "PBEsol": 208, "LDA": 218}, "C11_GPa": {"r²SCAN+rVV10": 314, "r²SCAN": 314, "PBEsol": 295, "LDA": 309}, "C12_GPa": {"r²SCAN+rVV10": 162, "r²SCAN": 159, "PBEsol": 157, "LDA": 167}, "C13_GPa": {"r²SCAN+rVV10": 129, "r²SCAN": 127, "PBEsol": 127, "LDA": 136}, "C44_GPa": {"r²SCAN+rVV10": 100, "r²SCAN": 100, "PBEsol": 94, "LDA": 98}, "sound_speed_along_c_km_per_s": {"r²SCAN+rVV10": 8.43, "r²SCAN": 8.39, "PBEsol": 8.09, "LDA": 8.22}, "gap_eV": {"r²SCAN+rVV10": 2.85, "r²SCAN": 2.86, "PBEsol": 2.49, "LDA": 2.48, "HSE06": 3.68}, "lattice_constants_A": {"r²SCAN+rVV10": [3.241, 4.982], "r²SCAN": [3.244, 4.997], "PBEsol": [3.249, 4.965], "LDA": [3.226, 4.914]}, "what_explains_them_in_r²SCAN+rVV10": {"c_over_a": 1.537, "mean_u": 0.3987, "least_and_most_buckling_of_a_column_A": [0.06, 0.62], "volume_per_cation_site_A3": 22.66, "density_g_per_cm3": 3.986, "by_element": {"Al": {"coordination": 4.0, "bond_A": 1.894, "bader_charge_e": 2.5, "born_charge_11_33_e": [2.64, 2.74], "shift_against_N_pm_per_MV_per_cm": 0.27, "shift_against_N_pm_per_percent_of_strain": 1.01}, "Sc": {"coordination": 4.0, "bond_A": 2.074, "bader_charge_e": 1.88, "born_charge_11_33_e": [3.01, 3.33], "shift_against_N_pm_per_MV_per_cm": 0.54, "shift_against_N_pm_per_percent_of_strain": 2.47}, "Hf": {"coordination": 4.4, "bond_A": 2.08, "bader_charge_e": 2.35, "born_charge_11_33_e": [3.65, 4.52], "shift_against_N_pm_per_MV_per_cm": 0.57, "shift_against_N_pm_per_percent_of_strain": 1.47}, "N": {"coordination": 3.7, "bond_A": 1.934, "bader_charge_e": -2.28, "born_charge_11_33_e": [-2.74, -2.94]}}, "mean_stress_in_the_plane_GPa": -3.2, "vacancies'_and_guest_anions'_sites": [{"what": "cation vacancy", "bonded_sites": ["N", "N", "N", "N"], "nearest_dopant_A": 3.1}], "effective_polar_frequency_11_33_per_cm": [620, 460], "ions'_part_of_the_permittivity_33": {"linear": 9.06, "between fields of ±1 MV/cm": 9.05}, "with_the_ions_clamped": {"e33_C_per_m2": -0.48, "C33_GPa": 392}, "ions'_part_of_e33_C_per_m2": {"linear": 3.01, "between strains of ±0.5%": 3.01}}}}, "changes": {"from": "Al0.75Sc0.25N with Hf on 6.25% of the cation sites and compensating vacancies on 2.08% of the cation sites, as a (0001) film at 0% biaxial strain", "the wurtzite phase's static permittivity along c": {"r²SCAN+rVV10": -0.58, "r²SCAN": -0.62, "PBEsol": -0.72, "LDA": -0.68, "methods_agree_on_the_sign": "yes"}, "the wurtzite phase's e33, in C/m²": {"r²SCAN+rVV10": -0.2, "r²SCAN": -0.21, "PBEsol": -0.24, "LDA": -0.25, "methods_agree_on_the_sign": "yes"}, "the wurtzite phase's d33 with its plane clamped, in pm/V": {"r²SCAN+rVV10": -1.58, "r²SCAN": -1.59, "PBEsol": -2.26, "LDA": -2.43, "methods_agree_on_the_sign": "yes"}, "the wurtzite phase's thickness coupling kt², in %": {"r²SCAN+rVV10": -2.6, "r²SCAN": -2.7, "PBEsol": -3.4, "LDA": -3.8, "methods_agree_on_the_sign": "yes"}, "the wurtzite phase's C33, in GPa": {"r²SCAN+rVV10": 14, "r²SCAN": 13, "PBEsol": 16, "LDA": 18, "methods_agree_on_the_sign": "yes"}}, "r²SCAN+rVV10_structure_of_the_wurtzite_phase": {"cell_A": [[9.722, 0.0, 0.0], [0.0, 11.227, 0.0], [0.0, 0.0, 9.963]], "fractional_positions": {"Al": "0.9997 0.0042 0.0043; 0.1612 0.2510 0.0030; 0.9996 0.1631 0.2531; 0.1638 0.4066 0.2491; 0.9963 0.9997 0.5046; 0.1527 0.2535 0.5022; 0.9971 0.1627 0.7566; 0.1646 0.4175 0.7563; 0.0002 0.4914 0.9995; 0.1575 0.9227 0.2582; 0.0065 0.4989 0.5049; 0.1600 0.7544 0.5136; 0.9923 0.6691 0.7548; 0.1610 0.9218 0.7516; 0.3295 0.1721 0.2658; 0.5017 0.4071 0.2663; 0.5078 0.2432 0.4985; 0.3321 0.4955 0.0077; 0.4993 0.7564 0.0013; 0.5063 0.9234 0.2611; 0.5125 0.7558 0.5045; 0.5012 0.9157 0.7479; 0.8393 0.2451 0.0051; 0.6672 0.1610 0.2570; 0.6734 0.9974 0.5073; 0.8373 0.2340 0.5045; 0.6723 0.1571 0.7522; 0.8360 0.7575 0.0001; 0.8338 0.9248 0.2588; 0.8302 0.7540 0.5062; 0.6744 0.6827 0.7528; 0.8418 0.9177 0.7504", "Sc": "0.1614 0.7516 0.9811; 0.3284 0.0037 0.0081; 0.4991 0.2521 0.9990; 0.3298 0.9936 0.4859; 0.3263 0.1675 0.7326; 0.5069 0.4182 0.7135; 0.3355 0.6737 0.2445; 0.3305 0.4983 0.4817; 0.3379 0.6668 0.7410; 0.6720 0.9950 0.9938; 0.8242 0.4091 0.2754; 0.6633 0.6695 0.2508", "Hf": "0.9998 0.6685 0.2477; 0.8392 0.4123 0.7124; 0.6706 0.5032 0.9734", "N": "0.9983 0.0024 0.1954; 0.1641 0.2448 0.1957; 0.0010 0.1591 0.4427; 0.1502 0.4097 0.4351; 0.0016 0.0030 0.6942; 0.1407 0.2604 0.6923; 0.0006 0.1659 0.9480; 0.1666 0.4169 0.9490; 0.0042 0.4922 0.1909; 0.1623 0.7659 0.1904; 0.0001 0.6653 0.4541; 0.1438 0.9081 0.4452; 0.0151 0.5124 0.6957; 0.1510 0.7575 0.7095; 0.9807 0.6541 0.9484; 0.1548 0.9278 0.9396; 0.3302 0.0041 0.2282; 0.4994 0.2425 0.2117; 0.3256 0.1784 0.4600; 0.5005 0.4017 0.4547; 0.3310 0.9853 0.6968; 0.5175 0.2361 0.6904; 0.3190 0.1747 0.9417; 0.4878 0.4231 0.9353; 0.3328 0.4854 0.2051; 0.4984 0.7711 0.1885; 0.3327 0.6889 0.4605; 0.5173 0.9170 0.4485; 0.3185 0.4929 0.6887; 0.5160 0.7570 0.6939; 0.3447 0.6590 0.9592; 0.4935 0.9110 0.9363; 0.6683 0.0008 0.2032; 0.8326 0.2369 0.1974; 0.6717 0.1592 0.4470; 0.8530 0.4004 0.4865; 0.6714 0.9941 0.7023; 0.8330 0.2263 0.6932; 0.6799 0.1707 0.9406; 0.8498 0.4022 0.9400; 0.6539 0.4888 0.1873; 0.8379 0.7670 0.1896; 0.6719 0.6863 0.4464; 0.8364 0.9189 0.4496; 0.6789 0.5188 0.7468; 0.8384 0.7558 0.6967; 0.6685 0.6891 0.9510; 0.8529 0.9130 0.9391"}}, "run_times": ["one phase's search with PET-MAD, and its r²SCAN+rVV10 relaxations in our DFT code (95 atoms): 389 s on 4 vCPUs (AMD EPYC).", "one phase's search with PET-MAD, and its r²SCAN+rVV10 relaxations in our DFT code (95 atoms): 400 s on 8 vCPUs (AMD EPYC).", "one phase's r²SCAN+rVV10 relaxations in our DFT code as a clamped film, with starts and steps from PET-MAD (95 atoms): 308 s on 8 vCPUs (Intel Xeon).", "r²SCAN+rVV10 relaxations and responses to fields and strains, for 1 phase, in our DFT code (95 atoms): 2,503 s on 16 vCPUs (Intel Xeon).", "the phases relaxed again in r²SCAN, in our DFT code, with steps from PET-MAD (95 atoms): 70 s on 8 vCPUs (AMD EPYC).", "r²SCAN relaxations and responses to fields and strains, for 1 phase, in our DFT code (95 atoms): 845 s on 16 vCPUs (Intel Xeon).", "the phases relaxed again in PBEsol, in our DFT code, with steps from PET-MAD (95 atoms): 67 s on 8 vCPUs (AMD EPYC).", "PBEsol relaxations and responses to fields and strains, for 1 phase, in our DFT code (95 atoms): 569 s on 16 vCPUs (Intel Xeon).", "the phases relaxed again in LDA, in our DFT code, with steps from PET-MAD (95 atoms): 71 s on 8 vCPUs (AMD EPYC).", "LDA relaxations and responses to fields and strains, for 1 phase, in our DFT code (95 atoms): 871 s on 16 vCPUs (Intel Xeon).", "HSE06 single points in our DFT code, with a search for lower electronic states (95 atoms): 252 s on 16 vCPUs (AMD EPYC 9755)."]}